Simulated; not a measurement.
{"formula": "BaAg2GeTe3S", "space_group": "P1", "property": "piezoelectric response", "method": {"name": "r²SCAN+rVV10, from the Berry phases and stresses of strained cells, the Born charges and the vibrations at Γ, at 0 K, with the response to a field in r²SCAN", "program": "dft", "known_error": "In our tests of r²SCAN on three crystals like wurtzite, d₃₃ was 2 to 20% from the measured one, and a soft crystal's coefficients, or those whose electrons' and atoms' parts largely cancel, can be much further off."}, "notes": ["The coefficients are the independent ones of one domain, in Voigt's notation, with x along a and y in the plane of a and b. e is for a held strain, and d for a free crystal. Both change sign in the inverted crystal.", "The values leave out spin–orbit coupling.", "The remaining notes are on the crystal's structure and ground state.", "r²SCAN+rVV10 puts Cu's and Ag's filled d levels too high, so such a compound's gap is typically 0.6 to 1.1 eV too narrow, and can close."], "caution": "Some of these results are doubtful; see the notes after them.", "values": {"largest_longitudinal_e_C_per_m2": null, "largest_longitudinal_d_pC_per_N": null, "largest_shear_d_pC_per_N": null, "size_of_hydrostatic_d_pC_per_N": null, "largest_longitudinal_g_mV_m_per_N": null, "largest_thickness_coupling_k2_percent": null, "largest_shear_thickness_coupling_k2_percent": null, "largest_clamped_film_e31f_C_per_m2": null, "largest_harvesting_figure_GPa": null, "e_C_per_m2": null, "d_pC_per_N": null}, "structure": {"cell": {"a": 6.524, "b": 7.013, "c": 6.829, "alpha": 114.2, "beta": 114.47, "gamma": 98.97}, "sites": [["Ag", "1a", 0, 0, 0], ["Ag", "1a", 0.2542, 0.241, 0.8432], ["Ba", "1a", 0.2477, 0.6668, 0.5414], ["Ge", "1a", 0.6744, 0.2162, 0.5119], ["Te", "1a", 0.6694, 0.2011, 0.1248], ["Te", "1a", 0.7518, 0.8579, 0.4951], ["Te", "1a", 1.0478, 0.5688, 0.9251], ["S", "1a", 0.3159, 0.2054, 0.4721]], "relaxed_in": "r²SCAN+rVV10", "starting_structure": "a calculated one from the Open Quantum Materials Database"}, "ground_state": {"method": "r²SCAN+rVV10", "program": "dft", "energy_above_hull_meV_per_atom": 49, "magnetic_order": "none"}, "notes_on_the_results": {"notes": ["The numbers that follow are only as calculated, and are too unsure to count as results. In r²SCAN+rVV10 the least direct gap is only 0.23 eV, under our limit of 0.3 eV, below which the response to a field may not be converged.", "Piezoelectric stress coefficients, with x along a and y in the plane of a and b: e₁₁ = −0.19, e₁₂ = 0.20, e₁₃ = −0.05, e₁₄ = −0.07, e₁₅ = −0.03, e₁₆ = 0.05, e₂₁ = 0.08, e₂₂ = −0.39, e₂₃ = 0.38, e₂₄ = 0.05, e₂₅ = −0.08, e₂₆ = −0.08, e₃₁ = −0.19, e₃₂ = −0.05, e₃₃ = −0.22, e₃₄ = 0.07, e₃₅ = −0.10 and e₃₆ = 0.03 C/m².", "Elastic constants, with the atoms free and no field: C₁₁ = 49.4, C₁₂ = 26.1, C₁₃ = 16.3, C₂₂ = 45.9, C₂₃ = 26.8, C₃₃ = 47.0, C₄₄ = 15.4, C₅₅ = 15.1 and C₆₆ = 18.6 GPa, among others.", "The longitudinal e is largest in size along (x, y, z) = (0.00, −1.00, 0.02), at +0.39 C/m². Of that, −0.25 comes from the electrons with the atoms held, and +0.64 from the atoms' shifts.", "A plate's most nearly longitudinal thickness vibration has a coupling k² of up to 2.2%, with the plate's normal along (x, y, z) = (0.21, 0.98, −0.02). Along it, the static permittivity with the cell held is 14.8, and the stiffness against stretching is 39 GPa. A shear thickness vibration's k² is too unsure to count as a result, since a small error in the forces would change it by more than a quarter.", "In a film that its substrate holds in the plane, the transverse coefficient e₃₁,f, which is the charge on its faces for a stretch in the plane, is up to 0.93 C/m² in size, with the film's normal along (x, y, z) = (−0.36, 0.93, 0.09). With that normal, e₃₁,f is +0.93 C/m² for a stretch along (x, y, z) = (−0.17, −0.16, 0.97), against +0.21 for one across that. Of the +0.93, −0.36 comes from the electrons with the atoms held, and +1.29 from the atoms' shifts. The harvesting figure e₃₁,f²/ε is up to 5.5 GPa, with the normal along (x, y, z) = (−0.35, 0.94, 0.05), where e₃₁,f is 0.92 C/m² in size and the film's relative permittivity is 17.5.", "The strain coefficients d are too unsure to count one by one, since together they would change by more than a quarter with C₁₁, C₂₂, … C₆₆ each 1 GPa stiffer and the vibrations stiffer by their likely error. Most of that change comes from the elastic constants. So stiffened, the largest longitudinal d would be 42.6 pC/N and the largest shear coefficient would be 86.8 pC/N. A plate's largest voltage coefficient g is less sensitive, and is 354 mV m/N in size, with the field along (x, y, z) = (0.17, 0.98, −0.07). The hydrostatic coefficient is too unsure to count as a result, since a small error in the forces would change it by more than a quarter.", "Those oversensitive figures came out as follows: the shear k² 20.7%, the largest longitudinal d 62.8 pC/N, the largest shear coefficient 129.7 pC/N and the hydrostatic coefficient 12.2 pC/N.", "The remaining notes are on the crystal's structure and ground state.", "The crystal's relaxation moved far from the starting structure."]}, "run_times": {"this_property": ["r²SCAN+rVV10 finite-difference Γ-point phonons with their ground state (8 atoms, 180 k-points): 9.3 min on 16 vCPUs (Intel Xeon).", "r²SCAN DFPT permittivity and Born charges with their ground state (8 atoms, 180 k-points, further k-points of its own for the field's response): 3.3 min on 16 vCPUs (AMD EPYC).", "r²SCAN+rVV10 single point with Berry-phase polarisation, 13 runs (8 atoms, 7×7×7 k-mesh): 17 to 75 s each on 16 vCPUs, summing to 7.5 min.", "Together these used 5.4 vCPU-hours."]}}